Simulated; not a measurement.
{"material": "amorphous Sc₀.₇Al₀.₃O₁.₅ on InSb", "family": "amorphous insulators on silicon, germanium and other cubic channels", "design": {"channel": "InSb", "host": "Sc", "guest": "Al", "share": 0.3, "nitrogen": 0}, "what": "one cell of amorphous Sc₀.₇Al₀.₃O₁.₅", "formula": "Al13Sc31O66", "method": "Quenched from the melt with the learned potential PET-MAD, which also gave the vibrations, and relaxed with its cell in r²SCAN (our DFT code). The gap with vibrations is from one snapshot, so its difference from the gap at rest is noisy. A gap is at Γ. It passes over one filled level for every 20 anions, and up to as many empty ones that are spread over fewer than ten atoms. Our DFT code is version 0.2.0, and VASP is version 6.6.1, in our patched build r10. PET-MAD gives forces in two ways, as the gradient of its energy and by a quicker direct prediction, which needn't agree with it. This cell was quenched with the gradient, and the glasses in the method's own check against measurements with the direct forces. The optical permittivity is from r²SCAN in VASP.", "check_against_measurements": {"summary": "This method failed its check, against internal photoemission from one group on 12 channels and photoemission from seven groups on silicon. Between channels, a change in the insulator's conduction edge over the channel's valence edge was 0.68 eV off (root mean square), where 0.5 was allowed and predicting no change gives 0.70. A change of insulator was 0.69 eV off for electrons, against 0.64, and 0.87 for holes, against 0.92. Without silica, both were about twice as far off as predicting no change. Against internal photoemission, the conduction edges of insulators other than silica lay 0.5 eV too low on silicon, on average, and 0.5 eV too high on germanium. Barriers for holes were 0.7 eV too high on average, and Al₂O₃'s and HfO₂'s on silicon 0.9 to 2.3 eV too high. Nine of the alloy channels weren't compared, SiGe among them. The channel's gap, which the barrier for electrons subtracts, is unchecked, as are the density, the permittivity and the bonds.", "properties": {}}, "caveats": ["By our own rule, a cell is partly crystallised if its cations' strongest Bragg peak is over half a perfect crystal's. Glassy ones have 0.15 to 0.4 of it, and some lie between.", "The hybrid's gaps of these glasses can miss those of real films by about 2 eV either way. Silica's is 9.9 eV against a measured 8.9 (Afanas'ev and Stesmans, 2000)."], "quench_ps": 14.7, "partly_crystallised": false, "density_g_cm3": 3.518, "optical_permittivity_zz": 3.798, "gap_ev": {"r2scan": 4.462, "hse06": 5.687, "dielectric_dependent_pbe0": 6.582, "dielectric_dependent_pbe0_with_vibrations": 6.288}, "cations": {"Al": {"anions_around": 4.615, "median_bond_angstrom": 1.819}, "Sc": {"anions_around": 6.129, "median_bond_angstrom": 2.12}}, "largest_force_left_ev_angstrom": 0.057, "structure_from_learned_potential": {"lattice_angstrom": [[10.994, 0.0, 0.0], [0.0, 10.994, 0.0], [0.0, 0.0, 10.994]], "sites_fractional": [["O", 0.8946, 0.6839, 0.3645], ["Al", 0.8364, 0.6292, 0.5051], ["O", 0.0368, 0.9876, 0.1779], ["O", 0.4522, 0.9234, 0.0193], ["Al", 0.7772, 0.4577, 0.853], ["O", 0.5806, 0.8184, 0.238], ["Al", 0.3609, 0.7731, 0.018], ["O", 0.3469, 0.6824, 0.1533], ["O", 0.5264, 0.8025, 0.5102], ["Sc", 0.2705, 0.4917, 0.0986], ["O", 0.6558, 0.5415, 0.2377], ["Sc", 0.6212, 0.9393, 0.1171], ["O", 0.1592, 0.4517, 0.6529], ["Sc", 0.7836, 0.4542, 0.144], ["O", 0.6859, 0.0074, 0.5866], ["O", 0.0342, 0.7607, 0.5624], ["O", 0.9461, 0.4856, 0.8492], ["Sc", 0.479, 0.933, 0.8237], ["Al", 0.2644, 0.0564, 0.6338], ["O", 0.2809, 0.5942, 0.9456], ["O", 0.2348, 0.2126, 0.676], ["Al", 0.6563, 0.8424, 0.5907], ["Al", 0.5447, 0.0964, 0.6004], ["O", 0.7684, 0.5846, 0.9765], ["Sc", 0.9195, 0.1108, 0.2403], ["O", 0.1039, 0.7853, 0.3159], ["O", 0.037, 0.9131, 0.919], ["O", 0.4177, 0.0074, 0.6555], ["Al", 0.1063, 0.6106, 0.599], ["Sc", 0.0014, 0.5959, 0.2343], ["O", 0.6138, 0.829, 0.7465], ["O", 0.379, 0.598, 0.7258], ["Sc", 0.4852, 0.9131, 0.3663], ["O", 0.8237, 0.0839, 0.9237], ["O", 0.8863, 0.4406, 0.2995], ["Sc", 0.4578, 0.5204, 0.8864], ["O", 0.4941, 0.3179, 0.2966], ["Sc", 0.1448, 0.2125, 0.1397], ["O", 0.5288, 0.24, 0.6772], ["Sc", 0.8691, 0.074, 0.5378], ["O", 0.3625, 0.1013, 0.8763], ["Sc", 0.8415, 0.3611, 0.4494], ["Sc", 0.421, 0.6453, 0.5442], ["O", 0.7205, 0.5197, 0.5027], ["O", 0.0765, 0.1988, 0.3145], ["O", 0.5104, 0.0704, 0.2146], ["O", 0.6263, 0.5101, 0.8033], ["Sc", 0.2217, 0.2581, 0.8658], ["Sc", 0.3273, 0.3793, 0.6294], ["O", 0.2918, 0.3119, 0.4568], ["O", 0.3371, 0.2738, 0.1347], ["O", 0.3871, 0.3476, 0.8314], ["O", 0.3216, 0.8658, 0.3504], ["Sc", 0.2643, 0.6867, 0.322], ["Sc", 0.2178, 0.9593, 0.8937], ["O", 0.9094, 0.0069, 0.7121], ["O", 0.9631, 0.2494, 0.56], ["O", 0.1141, 0.6805, 0.758], ["O", 0.8013, 0.3501, 0.97], ["O", 0.8177, 0.171, 0.3854], ["O", 0.0299, 0.2685, 0.8382], ["O", 0.2437, 0.6395, 0.5089], ["Sc", 0.0042, 0.8395, 0.7257], ["Sc", 0.3675, 0.1938, 0.3411], ["O", 0.5106, 0.6896, 0.9757], ["O", 0.959, 0.2282, 0.0921], ["Sc", 0.5716, 0.4667, 0.3848], ["Sc", 0.7309, 0.1946, 0.0297], ["Sc", 0.9422, 0.6446, 0.9428], ["O", 0.1728, 0.5381, 0.2451], ["O", 0.1601, 0.9714, 0.7209], ["O", 0.152, 0.3654, 0.014], ["O", 0.9578, 0.5316, 0.5638], ["O", 0.4788, 0.4691, 0.5555], ["O", 0.7904, 0.7704, 0.5627], ["Al", 0.9826, 0.3646, 0.9822], ["Sc", 0.3848, 0.0883, 0.0801], ["Sc", 0.7522, 0.9617, 0.8142], ["Sc", 0.9877, 0.0925, 0.8728], ["O", 0.995, 0.7284, 0.0948], ["O", 0.5977, 0.0714, 0.8194], ["O", 0.2666, 0.0804, 0.2216], ["Sc", 0.6743, 0.7125, 0.8873], ["O", 0.2235, 0.8618, 0.0532], ["O", 0.7953, 0.3703, 0.7111], ["O", 0.3295, 0.8128, 0.8489], ["O", 0.7468, 0.0701, 0.1731], ["O", 0.8593, 0.7632, 0.8206], ["Sc", 0.9844, 0.3868, 0.6956], ["Al", 0.5014, 0.3253, 0.1295], ["Al", 0.9811, 0.8071, 0.4192], ["Sc", 0.6334, 0.3967, 0.6343], ["O", 0.5059, 0.099, 0.4413], ["O", 0.2216, 0.0692, 0.4784], ["O", 0.448, 0.6078, 0.357], ["O", 0.96, 0.4974, 0.0823], ["O", 0.4634, 0.4713, 0.0736], ["O", 0.6727, 0.3047, 0.17], ["Al", 0.2631, 0.6699, 0.807], ["Al", 0.0648, 0.8682, 0.0773], ["O", 0.6618, 0.3096, 0.4655], ["O", 0.1619, 0.1185, 0.9762], ["Al", 0.4893, 0.2038, 0.838], ["Sc", 0.6425, 0.1851, 0.318], ["Sc", 0.1331, 0.2325, 0.4829], ["Sc", 0.165, 0.9683, 0.3263], ["O", 0.6967, 0.8717, 0.9695], ["Sc", 0.5255, 0.6479, 0.1807], ["O", 0.9626, 0.9684, 0.4225], ["O", 0.5384, 0.2232, 0.9978]]}, "structure_after_r2scan": {"lattice_angstrom": [[11.227, -0.057, 0.078], [-0.057, 10.768, 0.061], [0.078, 0.061, 10.934]], "sites_fractional": [["O", 0.8997, 0.6819, 0.3621], ["Al", 0.8377, 0.6302, 0.5049], ["O", 0.0321, 0.9966, 0.1547], ["O", 0.4549, 0.9186, 0.0211], ["Al", 0.777, 0.4513, 0.8536], ["O", 0.5768, 0.8176, 0.2421], ["Al", 0.3599, 0.7665, 0.0122], ["O", 0.3472, 0.6813, 0.1551], ["O", 0.5258, 0.805, 0.5137], ["Sc", 0.2726, 0.4928, 0.1016], ["O", 0.6532, 0.54, 0.2337], ["Sc", 0.6216, 0.9374, 0.1177], ["O", 0.149, 0.4438, 0.6532], ["Sc", 0.7773, 0.4487, 0.138], ["O", 0.6815, 0.0147, 0.5795], ["O", 0.0337, 0.762, 0.5564], ["O", 0.9449, 0.4795, 0.8489], ["Sc", 0.4863, 0.9362, 0.8277], ["Al", 0.2753, 0.0562, 0.6319], ["O", 0.2861, 0.6058, 0.9473], ["O", 0.2376, 0.2126, 0.6747], ["Al", 0.6557, 0.8465, 0.5901], ["Al", 0.5469, 0.1045, 0.5883], ["O", 0.7692, 0.5782, 0.973], ["Sc", 0.9181, 0.1095, 0.2452], ["O", 0.1058, 0.7948, 0.3033], ["O", 0.0448, 0.9139, 0.921], ["O", 0.4272, 0.0123, 0.654], ["Al", 0.101, 0.6079, 0.5991], ["Sc", 0.9972, 0.5844, 0.2321], ["O", 0.6212, 0.8348, 0.7491], ["O", 0.3682, 0.5909, 0.7206], ["Sc", 0.4809, 0.9143, 0.3663], ["O", 0.8283, 0.0825, 0.9304], ["O", 0.8782, 0.4328, 0.295], ["Sc", 0.4567, 0.5221, 0.8836], ["O", 0.4987, 0.3218, 0.2995], ["Sc", 0.1554, 0.2237, 0.151], ["O", 0.536, 0.2377, 0.6829], ["Sc", 0.8663, 0.0693, 0.535], ["O", 0.3646, 0.0928, 0.869], ["Sc", 0.8374, 0.358, 0.4519], ["Sc", 0.417, 0.6497, 0.5397], ["O", 0.7232, 0.5176, 0.5017], ["O", 0.0801, 0.1932, 0.3209], ["O", 0.5099, 0.0716, 0.2072], ["O", 0.6255, 0.5038, 0.8065], ["Sc", 0.2168, 0.2603, 0.8628], ["Sc", 0.3223, 0.3927, 0.6298], ["O", 0.2891, 0.3238, 0.4571], ["O", 0.3293, 0.2958, 0.1563], ["O", 0.3817, 0.3492, 0.8261], ["O", 0.3185, 0.8656, 0.3578], ["Sc", 0.2597, 0.6859, 0.3217], ["Sc", 0.2194, 0.9592, 0.886], ["O", 0.9028, 0.9926, 0.6954], ["O", 0.9614, 0.244, 0.558], ["O", 0.1137, 0.6783, 0.7574], ["O", 0.799, 0.3378, 0.9687], ["O", 0.8138, 0.1718, 0.3826], ["O", 0.0301, 0.2553, 0.8494], ["O", 0.2393, 0.6332, 0.5083], ["Sc", 0.011, 0.8481, 0.7222], ["Sc", 0.3654, 0.2037, 0.3435], ["O", 0.5109, 0.6908, 0.9682], ["O", 0.9751, 0.2296, 0.0939], ["Sc", 0.5745, 0.4692, 0.3884], ["Sc", 0.7033, 0.1851, 0.0097], ["Sc", 0.9416, 0.6442, 0.939], ["O", 0.1671, 0.5364, 0.2445], ["O", 0.1717, 0.9605, 0.7105], ["O", 0.155, 0.3745, 0.009], ["O", 0.9548, 0.5288, 0.5642], ["O", 0.4826, 0.4738, 0.559], ["O", 0.7841, 0.771, 0.557], ["Al", 0.9871, 0.3649, 0.9802], ["Sc", 0.3827, 0.0819, 0.0755], ["Sc", 0.7668, 0.9576, 0.8212], ["Sc", 0.9946, 0.0955, 0.961], ["O", 0.9991, 0.721, 0.0925], ["O", 0.6053, 0.0794, 0.8546], ["O", 0.2699, 0.0839, 0.2225], ["Sc", 0.676, 0.7093, 0.887], ["O", 0.2293, 0.8616, 0.0503], ["O", 0.7941, 0.3688, 0.7095], ["O", 0.3339, 0.8156, 0.8424], ["O", 0.7458, 0.0734, 0.1705], ["O", 0.8623, 0.7668, 0.822], ["Sc", 0.979, 0.3737, 0.6989], ["Al", 0.4956, 0.3311, 0.1331], ["Al", 0.9852, 0.808, 0.4107], ["Sc", 0.6335, 0.3988, 0.6367], ["O", 0.5021, 0.1021, 0.4337], ["O", 0.2316, 0.0752, 0.4769], ["O", 0.4455, 0.6079, 0.3571], ["O", 0.9542, 0.4918, 0.0798], ["O", 0.4624, 0.4774, 0.071], ["O", 0.6611, 0.3008, 0.1564], ["Al", 0.2606, 0.6724, 0.8033], ["Al", 0.0755, 0.8597, 0.0822], ["O", 0.6584, 0.3048, 0.4682], ["O", 0.1845, 0.1231, 0.9899], ["Al", 0.4826, 0.2061, 0.8386], ["Sc", 0.6415, 0.1845, 0.3101], ["Sc", 0.1352, 0.2364, 0.4911], ["Sc", 0.1685, 0.9766, 0.3295], ["O", 0.7027, 0.863, 0.977], ["Sc", 0.5223, 0.6471, 0.1811], ["O", 0.963, 0.9716, 0.4077], ["O", 0.5117, 0.2306, 0.0005]]}, "run_times": ["r²SCAN and HSE06 on the channel's crystal in our DFT code (8 atoms): 59 s on 16 vCPUs (AMD EPYC).", "melt and quench of the insulator on the channel with PET-MAD, 10 runs (300 atoms): 729 to 1,687 s each on 16 vCPUs (AMD EPYC, Intel Xeon).", "r²SCAN relaxation of the stack in our DFT code, 10 runs (300 atoms): 378 to 933 s each on 16 vCPUs (AMD EPYC, Intel Xeon).", "melt, quench and vibrations of the glass with PET-MAD, on its energy's gradient, 6 runs (110 atoms): 1,768 to 1,846 s each on 4 vCPUs (Intel Xeon).", "r²SCAN relaxation of the glass in our DFT code, 6 runs (110 atoms): 106 to 324 s each on 16 vCPUs (AMD EPYC, Intel Xeon).", "levels of the glass in our DFT code, once with HSE06 and twice with dielectric-dependent PBE0, 6 runs (110 atoms): 231 to 377 s each on 16 vCPUs (AMD EPYC, Intel Xeon)."]}